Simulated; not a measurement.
{"formula": "Nb4O5", "space_group": "P4_2/nmc", "property": "surface energy and band edges", "of": {"face": "(2 0 1)", "termination": "2 O, with O at 0.20 Å, 2 O at 0.40 Å and Nb at 0.51 Å beneath it as cut"}, "method": {"name": "r²SCAN on a slab", "program": "dft", "known_error": "Magnets with a gap are untested, and on ten faces of other crystals ionisation energies were on average 0.8 eV too low in r²SCAN and 0.4 eV off in HSE06, and up to 1.7 and 1.1 too low."}, "notes": ["The slab was started in the crystal's magnetic order, and no other was tried at the face.", "The cut breaks 12.8 Nb–Nb (2.72 to 3.08 Å) and 12.8 Nb–O (2.09 to 2.20 Å) bonds per nm², for the two new faces together.", "The slab's atoms weren't shaken in DFT, so any distortion that orders the orbitals at the face may have been missed. In our tests with a U on six faces whose ions have a choice of orbitals, shaking lowered two surface energies, by 12 and 23%.", "The slab is bare and stoichiometric. A learned potential (PET-OMat) chose its cut and starting positions, from which r²SCAN relaxed it, with its middle held. A reconstruction may have been missed.", "The remaining notes are on the crystal's structure and ground state.", "r²SCAN can choose the wrong magnetic order, or give one to a crystal that really has none."], "caution": "The crystal's structure or ground state is in some doubt; see the notes after the results.", "values": {"surface_energy_J_per_m2": 1.51, "ionisation_energy_eV": 4.06, "electron_affinity_eV": 3.76, "gap_at_face_eV": 0.3, "tensile_surface_stress_averaged_over_directions_N_per_m": 2.4, "outer_atoms_move_out_from_slab_middle_A": {"O": -0.04}}, "structure": {"origin_choice": 2, "cell": {"a": 6.657, "c": 4.818}, "sites": [["Nb", "8g", 0.25, 0.046, 0.0456], ["O", "2a", 0.75, 0.25, 0.75], ["O", "8f", 0.5365, 0.4635, 0.25]], "relaxed_in": "r²SCAN", "starting_structure": "a measured one from the Crystallography Open Database", "slab": {"atoms": 216, "thickness_A": 16.4, "surface_cell": {"a": 13.31, "b": 13.47, "gamma": 60.4}}}, "ground_state": {"method": "r²SCAN", "program": "dft", "energy_above_hull_meV_per_atom": 14, "magnetic_order": "antiferromagnetic"}, "notes_on_the_results": {"notes": ["HSE06 wasn't run on this slab, and so gives no band edges, but it gives the crystal a gap of 0.87 eV.", "The remaining notes are on the crystal's structure and ground state.", "In r²SCAN, a gap as narrow as this crystal's is often half the real one, or less."]}, "run_times": {"this_property": ["The learned potential PET-OMat, first guess at the structure, which DFT may not use (36 atoms): 8 s on 4 vCPUs (Intel Xeon).", "The learned potential PET-OMat, screening and relaxations of candidate slabs, 5 runs: from 7 s (at most 96 atoms) to 8.9 min (at most 200 atoms, 10 faces) on 16 vCPUs, summing to 14 min.", "r²SCAN relaxation in a fixed cell, 4 runs (spin-polarised, cell with vacuum): from 17 min (108 atoms, 9 k-points, 6 steps) to 54 min (144 atoms, 4 k-points, 8 steps) on 16 vCPUs (AMD EPYC), summing to 2.2 h.", "r²SCAN relaxation in a fixed cell, 3 runs (9 k-points, spin-polarised, cell with vacuum): from 23 min (180 atoms, 3 steps) to 2.3 h (144 atoms, 18 steps) on 32 vCPUs (AMD EPYC), summing to 3.5 h.", "r²SCAN single point, 6 runs (spin-polarised): from 2.1 min (36 atoms, 600 k-points) to 75 min (216 atoms, 25 k-points, cell with vacuum) on 32 vCPUs, summing to 3.3 h.", "r²SCAN single point, 5 runs (spin-polarised): from 13 s (36 atoms, 63 k-points) to 21 min (108 atoms, 18 k-points, cell with vacuum) on 16 vCPUs, summing to 36 min.", "r²SCAN single point, with its SCF unconverged (216 atoms, 25 k-points, spin-polarised, cell with vacuum): 3.8 h on 32 vCPUs (Intel Xeon).", "r²SCAN single point, with its SCF unconverged (72 atoms, 18 k-points, spin-polarised, cell with vacuum): 21 min on 16 vCPUs (AMD EPYC).", "r²SCAN single point, out of memory (216 atoms, 25 k-points, spin-polarised, cell with vacuum): 7 s on 32 vCPUs (Intel Xeon).", "r²SCAN single point with band energies, with its SCF unconverged (216 atoms, 25 k-points, bands at 14 k-points, spin-polarised, cell with vacuum): 6.3 h on 32 vCPUs (Intel Xeon).", "r²SCAN single point with band energies, out of memory (216 atoms, 25 k-points, bands at 14 k-points, spin-polarised, cell with vacuum): 36 s on 32 vCPUs (Intel Xeon).", "r²SCAN single point with band energies, 2 runs (bands at 14 k-points, spin-polarised, cell with vacuum): 46 min (180 atoms, 9 k-points) and 3.5 h (216 atoms, 25 k-points) on 32 vCPUs (Intel Xeon).", "r²SCAN single point with band energies, 3 runs (spin-polarised): from 12 s (36 atoms, 45 k-points, bands at 1 k-point) to 38 min (108 atoms, 18 k-points, bands at 22 k-points, cell with vacuum) on 16 vCPUs (AMD EPYC), summing to 38 min.", "HSE06 single point with band energies, 2 runs (36 atoms, 45 k-points, spin-polarised): 8.1 min (bands at 3 k-points) and 11 min (bands at 7 k-points) on 32 vCPUs (AMD EPYC).", "PBEsol+U single point (36 atoms, 12 k-points, spin-polarised): 21 s on 4 vCPUs (AMD EPYC).", "HSE06 single point (36 atoms, 45 k-points, spin-polarised): 13 min on 16 vCPUs (AMD EPYC).", "HSE06 single point, unfinished (72 atoms, 8 k-points, spin-polarised, cell with vacuum): 5.0 h on 32 vCPUs (AMD EPYC).", "HSE06 single point, with its SCF unconverged, 2 runs (108 atoms, 4 k-points, spin-polarised, cell with vacuum): 36 to 64 min each on 32 vCPUs (Intel Xeon).", "Together these used 967 vCPU-hours.", "These runs were for 3 cuts of its faces together."]}}